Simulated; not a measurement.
{"formula": "MgSn4Te5", "space_group": "R-3m", "property": "core-level shift in X-ray photoemission", "of": {"line": "Te 3d", "reference": "NiTe₂, in space group 164"}, "method": {"name": "r²SCAN without spin–orbit coupling, with a core electron lifted to the Fermi level on one atom in a supercell of 160 atoms, and the valence electrons relaxed (ΔSCF). Our own script subtracts the reference crystal's result", "program": "VASP 6.6.1", "known_error": "In our tests on 43 lines of metals it missed the measured shifts by 0.3 eV on average, and Pd's and Pt's in intermetallics were about 0.6 too high."}, "notes": ["The sites of Te are numbered as the structure lists them, and a value without a site is the mean over its atoms.", "A positive shift is a higher binding energy than the reference's. The initial-state part is from the level's depth in the ground state, and the screening part is positive where the hole is screened less well than in the reference. Satellites, vibrations and surfaces are left out.", "The level's depth is from the crystal's own cell, and the screening part from two runs of the supercell with the same settings, with the hole and without. There the hole's atom is a species of its own, and the others may have softer PAW files.", "The reference was calculated at its measured structure."], "caution": "The crystal's structure or ground state is in some doubt; see the notes after the results.", "values": {"binding_energy_from_the_fermi_level_eV": 573.01, "binding_energy_shift_eV": 0.39, "initial_state_part_eV": -0.13, "screening_part_eV": 0.52, "binding_energy_from_the_fermi_level_by_site_eV": {"Te1": 573.11, "Te2": 573.1, "Te3": 572.88}, "binding_energy_shift_by_site_eV": {"Te1": 0.49, "Te2": 0.48, "Te3": 0.26}, "initial_state_part_by_site_eV": {"Te1": 0.03, "Te2": 0.01, "Te3": -0.36}, "screening_part_by_site_eV": {"Te1": 0.46, "Te2": 0.47, "Te3": 0.62}, "counted_from": "the Fermi level", "reference_counted_from": "the Fermi level"}, "structure": {"cell": {"a": 4.434, "c": 54.104}, "sites": [["Mg", "3a", 0, 0, 0], ["Sn", "6c", 0, 0, 0.2007], ["Sn", "6c", 0, 0, 0.3981], ["Te", "3b", 0, 0, 0.5], ["Te", "6c", 0, 0, 0.0985], ["Te", "6c", 0, 0, 0.3037]], "relaxed_in": "r²SCAN+rVV10", "starting_structure": "a calculated one from the Alexandria database"}, "ground_state": {"method": "r²SCAN+rVV10", "program": "our DFT code", "energy_above_hull_meV_per_atom": 26, "magnetic_order": "none"}, "notes_on_the_results": {"notes": ["The remaining notes are on the crystal's structure and ground state.", "The ground state's bands, in r²SCAN+rVV10, touch or overlap only slightly, and that functional can close a real gap."]}, "run_times": {"this_property": ["VASP, r²SCAN ground state with its core levels, 2 runs: 87 s (3 atoms, 3,757 k-points) and 3.0 min (10 atoms, 361 k-points) on 16 vCPUs (AMD EPYC).", "VASP, r²SCAN ΔSCF core-level binding energy from a ground state and a core-hole run, 4 runs: from 10 min (54 atoms, 25 k-points) to 51 min (160 atoms, 9 k-points) on 16 vCPUs, summing to 2.6 h.", "Together these used 43 vCPU-hours.", "Its runs, timed or not, include those on its reference."]}}